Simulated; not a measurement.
{"formula": "K2LiPbBr5", "space_group": "Cmc2_1", "property": "relaxed structure and formation energy", "method": {"name": "r²SCAN+rVV10", "program": "dft"}, "notes": ["The values with spin–orbit coupling rest on a further run, with no atom moved. All the others leave it out. In our tests on four compounds of Pb, formation energies lay 0.12 eV per atom below measured enthalpies on average without the coupling, and 0.03 below with it.", "The hull is built from a list of measured and predicted phases of these elements, in the same method. Most of those were relaxed by a learned potential and then loosely by DFT, which in a few left the potential's cell as it was.", "Without spin–orbit coupling, which lowers free atoms of Tl, Pb, Bi and Po, the cohesive energy is too high.", "A label such as K1 counts that element's sites, in the structure's order.", "The formation energy is relative to bcc K, bcc Li, fcc Pb and solid Br₂.", "Our list of phases has no other structure of this formula, so none was compared.", "Without spin–orbit coupling, the gap in r²SCAN+rVV10 of a halide of Tl or Pb is typically about 10% too narrow.", "With spin–orbit coupling a gap in r²SCAN+rVV10 is usually too narrow, so it needn't be nearer the real one than the gap without."], "caution": "Some of these results are doubtful; see the notes after them.", "values": {"formation_energy_eV_per_atom": -1.618, "energy_above_hull_meV_per_atom": 9, "cohesive_energy_eV_per_atom": 3.17, "band_gap_eV": 3.35, "gap_is_direct": false, "least_direct_gap_eV": 3.41, "density_g_per_cm3": 4.1, "volume_Å3_per_atom": 31.11, "magnetic_order": "none", "formation_energy_with_spin_orbit_eV_per_atom": -1.585, "band_gap_with_spin_orbit_eV": 2.81, "least_direct_gap_with_spin_orbit_eV": 2.86, "dimensions_of_bonding": 3, "is_polar": true, "nearest_neighbours_Å": {"Li–Br": 2.43, "Pb–Br": 2.93, "K–Br": 3.23}, "neighbours": {"K1 and K2": "8 Br at 3.23 to 3.90 Å [more Br from 4.60 Å]", "Li": "4 Br (1 at 2.43, 2 at 2.52 and 1 at 2.71 Å) [LiBr₄, with angles of 98, 102, 114 and 122°]", "Pb": "6 Br (1 at 2.93, 2 at 3.04 and 3 at 3.07 Å) [PbBr₆ octahedron, angles 83 to 97°]", "Br1": "2 Li at 2.52 Å (122° apart), 1 Pb at 3.07 Å and 2 K at 3.46 and 3.90 Å", "Br2": "2 Pb at 3.04 Å (93° apart) and 3 K (1 at 3.42 and 2 at 3.43 Å)", "Br3": "1 Li at 2.71 Å, 2 Pb at 3.07 Å and 3 K (1 at 3.59 and 2 at 3.71 Å)", "Br4": "1 Pb at 2.93 Å and 4 K (2 at 3.30 and 2 at 3.33 Å)", "Br5": "1 Li at 2.43 Å and 4 K (2 at 3.23 and 2 at 3.24 Å)"}, "shortest_distances_of_other_pairs_Å": {"Li–Pb": 3.88}, "lowest_mixture_of_other_formulas": [{"formula": "KPb2Br5", "space_group": "P2_1/c", "share_of_atoms": 0.444, "formation_energy_eV_per_atom": -1.308, "structure_is_from": "the Materials Project"}, {"formula": "KBr", "space_group": "Fm-3m", "share_of_atoms": 0.333, "formation_energy_eV_per_atom": -1.979, "structure_is_from": "the Materials Project"}, {"formula": "LiBr", "space_group": "Fm-3m", "share_of_atoms": 0.222, "formation_energy_eV_per_atom": -1.736, "structure_is_from": "the Materials Project"}], "energy_above_that_mixture_meV_per_atom": 9}, "structure": {"cell": {"a": 4.42, "b": 18.663, "c": 13.579}, "sites": [["K", "4a", 0, 0.1043, 0], ["K", "4a", 0, 0.1249, 0.3528], ["Li", "4a", 0, 0.4546, 0.2566], ["Pb", "4a", 0, 0.1994, 0.6556], ["Br", "4a", 0, 0.0351, 0.6681], ["Br", "4a", 0, 0.2873, 1.0034], ["Br", "4a", 0, 0.3148, 0.3109], ["Br", "4a", 0, 0.3555, 0.6746], ["Br", "4a", 0, 0.4919, 0.9196]], "relaxed_in": "r²SCAN+rVV10", "before_relaxation": {"source": "a calculated one from the Alexandria database", "space_group": "Cmc2_1", "cell": {"a": 4.485, "b": 19.004, "c": 14.503}, "sites": [["K", "4a", 0, 0.0956, 0], ["K", "4a", 0, 0.125, 0.3383], ["Li", "4a", 0, 0.4462, 0.2424], ["Pb", "4a", 0, 0.2039, 0.6356], ["Br", "4a", 0, 0.0416, 0.6557], ["Br", "4a", 0, 0.2825, 0.9896], ["Br", "4a", 0, 0.3092, 0.2802], ["Br", "4a", 0, 0.3583, 0.6633], ["Br", "4a", 0, 0.4966, 0.8958]]}}, "notes_on_the_results": {"notes": ["DFT reaches this structure both by itself and after a learned potential has taken the relaxation's first steps. No distortion of lower symmetry was looked for, except any that an order of spins or orbitals brings, so the crystal may be unstable against one.", "The crystal's relaxation moved far from the starting structure.", "Through its 4 Br, Li shares edges with 2 Pb, and corners with 2 Li (Li–Br–Li 122°). Through its 6 Br, Pb shares edges with 2 Li and 2 Pb. That count leaves out K.", "No moments survive from a start with parallel spins.", "The band gap is indirect, from a point near k = (0.25, 1, 0) to Γ. The least direct gap lies at the zone-boundary point k = (0, 1, 0). Here k is in the reciprocal axes of the conventional cell."], "on_the_method": {"known_error": "On compounds with a large volume per atom in our tests, it missed measured formation enthalpies by 0.06 eV per atom and volumes by 1.7% on average. Its competing phases and elements may have used any of our builds. Put on one zero, their energies agreed within 0.13 meV per atom in nine of ten, but about one magnetic run in fifty ended in another state."}}, "run_times": {"relaxation_and_ground_state": ["The learned potential PET-MAD, first guess at the structure, which DFT may not use (18 atoms): 12 s on 4 vCPUs (AMD EPYC).", "r²SCAN+rVV10 single point, 3 runs (18 atoms, 20 k-points): from 16 s to 69 s (spin-polarised) on 4 vCPUs (Intel Xeon), summing to 2.5 min.", "r²SCAN+rVV10 single point (18 atoms, 80 k-points): 7 s on 16 vCPUs (AMD EPYC).", "r²SCAN+rVV10 relaxation, 2 runs (18 atoms, 20 k-points): 5 s (2 steps) and 24 s (7 steps) on 16 vCPUs.", "r²SCAN+rVV10 relaxation (18 atoms, 10 k-points, 6 steps): 29 s on 4 vCPUs (Intel Xeon).", "r²SCAN+rVV10 single point with band energies, 2 runs (18 atoms, 20 k-points): 12 s (bands at 18 k-points) and 22 s (bands at 54 k-points) on 16 vCPUs (Intel Xeon).", "r²SCAN+rVV10 single point with band energies (18 atoms, 20 k-points, bands at 8 k-points): 20 s on 4 vCPUs (Intel Xeon).", "r²SCAN+rVV10+SOC single point with band energies, 2 runs (18 atoms, 20 k-points): 17 s (bands at 9 k-points) and 44 s (with a search for the band edges over many further k-points) on 16 vCPUs (Intel Xeon).", "Together these used 49 vCPU-minutes."]}}